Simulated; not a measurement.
{"formula": "K2CaYbP2", "space_group": "P-4m2", "property": "refractive index and optical absorption", "method": {"name": "r²SCAN+rVV10 by independent particles, moved to HSE06's gap, without excitons, local fields, phonons or spin–orbit coupling", "program": "dft", "known_error": "We have no test on compounds of ytterbium, and in our tests on 54 other crystals with direct gaps over 1.2 eV, it missed the refractive index measured below the gap by 3% on average."}, "notes": ["The onsets share the error of HSE06's gap. In our tests on two compounds of divalent ytterbium, HSE06's gap without spin–orbit coupling was 0.3 and 0.85 eV narrower than the measured one.", "HSE06 puts ytterbium's filled 4f levels too high, so a gap that starts from them is too narrow, and far too narrow with the coupling.", "The remaining notes are on the crystal's structure and ground state.", "r²SCAN binds trivalent Yb too weakly, by about 0.6 eV for each Yb atom beyond its usual error, and divalent YbCl₂ by 0.4, in our tests against measurement.", "r²SCAN puts ytterbium's filled 4f states too high, so the real gap may be much wider than r²SCAN's.", "The ground state's two gaps alone don't show whether spin–orbit coupling has inverted the bands.", "With spin–orbit coupling a gap in r²SCAN+rVV10 is usually too narrow, unless the bands are inverted, so it needn't be nearer the real one than the gap without."], "caution": "Some of these results are doubtful; see the notes after them.", "values": {"refractive_index_at_long_wavelengths": 2.37, "electronic_permittivity": 5.62, "refractive_index_at_589_nm": 2.6, "refractive_index_at_589_nm_by_polarisation": {"across c": 2.67, "along c": 2.45}, "birefringence_at_long_wavelengths": 0.105, "birefringence_at_589_nm": 0.223, "abbe_number": null, "onset_of_direct_absorption_at_1_per_μm_eV": 1.66, "onset_above_band_gap_eV": 0.08, "onset_of_direct_absorption_at_10_per_μm_eV": 1.92, "direct_absorption_at_589_nm_per_μm": 13, "efficiency_of_an_ideal_solar_cell_0.5_μm_thick_by_direct_absorption_percent": 27.8}, "structure": {"cell": {"a": 4.95, "c": 7.466}, "sites": [["K", "2g", 0, 0.5, 0.3797], ["Ca", "1a", 0, 0, 0], ["Yb", "1b", 0.5, 0.5, 0], ["P", "2g", 0, 0.5, 0.8122]], "relaxed_in": "r²SCAN+rVV10", "starting_structure": "a calculated one from the Open Quantum Materials Database"}, "ground_state": {"method": "r²SCAN+rVV10", "program": "dft", "energy_above_hull_meV_per_atom": 38, "magnetic_order": "none"}, "notes_on_the_results": {"notes": ["The shift to HSE06's gap, of 1.31 eV, is probably set by d or f levels. It would then be false for the other transitions, and this spectrum far from the real one.", "Every transition is moved up by 1.31 eV, which makes the least direct gap 1.65 eV, as in HSE06. The band gap in HSE06 is 1.57 eV, and without phonons nothing is absorbed between the two.", "The transition across r²SCAN+rVV10's least direct gap, at Γ, is weak: its Kane energy 2|p|²/m is 0.02 eV, as a mean over polarisations (0.03 across c and 0.02 along c). That is summed over the 6 transitions within about 0.03 eV of the lowest. The first transition at that point whose mean Kane energy is 1 eV or more lies 2.41 eV higher.", "The polarisations' onsets lie close together: their spread, from where one reaches 1 per μm to where all do, is 0.01 eV.", "Up to 9 eV, the mean ε₂, smoothed by 0.1 eV, has peaks of 3.4 at 2.3 eV, 9.4 at 5.3 eV and 8.8 at 6.1 eV.", "Light of 589 nm lies above the direct gap, so the index there is the real part of a complex one, which we haven't tested and which can change fast with the wavelength. The mean index doesn't rise from 656 nm to 486, where it is 2.77 and 2.24, so it has no Abbe number.", "Sunlight (AM1.5G) offers 26.4 mA/cm² above the band gap of 1.57 eV, of which a film 500 nm thick on a mirror, with no reflection at its front, absorbs 23.8 by direct transitions. With only the radiative loss of a perfect absorber with that gap, a film's efficiency would be 27.8%. That is as uncertain as the absorption near the edge.", "The shift exceeds the gap that it corrects, so the strength of the absorption near the edge is uncertain. r²SCAN+rVV10 misplaces the f levels of Yb, so the transitions from or to them are unreliable.", "Spin–orbit coupling, which is left out, narrows the least direct gap by 0.55 eV, and may move the onsets by as much. A solar cell's efficiency could be far from this one."]}, "run_times": {"this_property": ["HSE06 single point with band energies (6 atoms, 108 k-points, bands at 4 k-points): 3.2 min on 16 vCPUs (Intel Xeon).", "r²SCAN+rVV10 single point with independent-particle optics (6 atoms, 245 k-points, 74 bands, k·p interpolation between the k-points): 39 s on 4 vCPUs (Intel Xeon).", "r²SCAN+rVV10 single point with independent-particle optics (6 atoms, 245 k-points, 1 k-point for the optics, 19 empty bands): 29 s on 4 vCPUs (Intel Xeon).", "Together these used 55 vCPU-minutes."]}}